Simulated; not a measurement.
{"formula": "AgMgGaSe3", "space_group": "Cm", "property": "point defect", "of": {"defect": "Mg vacancy"}, "method": {"name": "HSE06 supercell at one k-point, with the atoms held where r²SCAN+rVV10 left them after a search in PBEsol, and corrected for its size", "program": "VASP 6.6.1, with our DFT code for the band gap and the permittivities, and pydefect 0.10.1 for the correction", "known_error": "This sort of defect wasn't checked systematically, but donors' levels deeper than 0.1 eV were 0.3 eV from measured ones on average, and anion vacancies' 0.5 eV; it binds localised holes less deeply than our study in r²SCAN, by up to 2 eV in the widest gaps."}, "notes": ["Charges from +2 to −2 were calculated, in a supercell of 48 atoms whose images lie 10.1 Å apart. There, at one mean-value k-point, away from Γ, VASP relaxed 26 defect structures with PBEsol, and then, with r²SCAN+rVV10, the best at each charge that the defect held. A relaxation stops, often at its first step in the second functional, once it is predicted to gain under 4 meV more in the first or 8 meV in the second, and that gain is counted. One that runs out of steps may have up to 50 meV left. The size correction (after Kumagai and Oba) uses a static permittivity of 8.3 to 9.9 by axis.", "The remaining notes are on the crystal's structure and ground state.", "r²SCAN+rVV10 puts Cu's and Ag's filled d levels too high, so such a compound's gap is typically 0.6 to 1.1 eV too narrow, and can close."], "caution": "Some of these results are doubtful; see the notes after them.", "values": {"host_band_gap_eV": 1.3, "stable_charges": [0, -1, -2], "further_charges_may_be_stable": true, "transition_levels": [{"charges": "0/-1", "above_valence_band_eV": null, "below_conduction_band_eV": null}, {"charges": "-1/-2", "above_valence_band_eV": 0.47, "below_conduction_band_eV": 0.83}]}, "structure": {"cell": {"a": 13.7, "b": 4.051, "c": 6.013, "beta": 115.65}, "sites": [["Ag", "2a", 0, 0, 0], ["Mg", "2a", 0.3271, 0, 0.3167], ["Ga", "2a", 0.6588, 0, 0.6695], ["Se", "2a", 0.1665, 0, 0.4377], ["Se", "2a", 0.4977, 0, 0.7179], ["Se", "2a", 0.8182, 0, 0.0538]], "relaxed_in": "r²SCAN+rVV10", "starting_structure": "a calculated one, made by putting other elements into a structure from the Materials Project or the Crystallography Open Database and relaxing it with the learned potential PET-OMat"}, "ground_state": {"method": "r²SCAN+rVV10", "program": "our DFT code", "energy_above_hull_meV_per_atom": 37, "magnetic_order": "none"}, "notes_on_the_results": {"notes": ["VASP then ran HSE06 on three of the defect's structures and on the perfect cell, with the atoms held. Those are the states that were stable in r²SCAN or might become so, and the hybrid hasn't tested any other charge. The valence-band top is the perfect cell's highest level, moved by r²SCAN's step from its k-point to the true top, and the gap of 1.3 eV is HSE06's by our DFT code.", "As the Fermi level rises through the gap, the defect's charge goes from 0 to −1, then −2. (0/−1) isn't settled: at a charge of 0, a further hole may well be held like the one before it, but this method can't show by how much. (−1/−2) lies 0.47 eV above the valence-band top and 0.83 eV below the conduction-band bottom. It isn't known whether the defect can turn positive.", "Counting from the valence-band top, the study from r²SCAN+rVV10's energies, in the same gap, has (0/−1) not settled; (−1/−2) at 0.63 eV. That study's energy at a charge of −1 isn't plain r²SCAN's, whose self-interaction tends to spread a carrier. The trapped hole's energy is taken from its orbital, as calculated in the same structure without that carrier.", "At a charge of −2, its 4 nearest Se (at first 2.53 to 2.60 Å away) move about 0.25 Å inwards. At a charge of −1, with one unpaired electron and 33% of the atoms' spin on one Se, its 4 nearest Se (at first 2.53 to 2.60 Å away) move about 0.25 Å inwards.", "With self-interaction taken out, the study in r²SCAN traps a hole 0.63 eV from the valence-band top, at a charge of −1. Methods can differ by half an eV or more on such a carrier, even on one structure.", "At a charge of +1 and 0 at least one starting structure didn't settle, or rearranged the whole cell, and is left out. At a charge of 0 or above, the vacancy's holes can bond the anions around it in many ways. So further starting structures brought those anions together, or moved one towards the empty site. The most promising new structures, if any, were also relaxed in r²SCAN+rVV10, and count where it finds them clearly lower. A still lower one isn't ruled out."]}, "run_times": {"this_property": ["Our DFT code, r²SCAN single point, 2 runs (6 atoms): 11 s (64 k-points) and 38 s (243 k-points) on 4 vCPUs (Intel Xeon).", "Our DFT code, r²SCAN single point with band energies, 3 runs (6 atoms): from 9 s (135 k-points, bands at 4 k-points) to 66 s (144 k-points, bands at 283 k-points) on 4 vCPUs, summing to 85 s.", "Our DFT code, HSE06 single point with band energies (6 atoms, 135 k-points, bands at 2 k-points): 62 s on 16 vCPUs (AMD EPYC).", "Our DFT code, r²SCAN DFPT Γ-point phonons, permittivity and Born charges with their ground state (6 atoms, 144 k-points, further k-points of its own for the field's response): 1.7 min on 4 vCPUs (AMD EPYC 9R45).", "pydefect, finite-size charge corrections, 29 runs: 2 to 3 s each on 4 vCPUs, summing to 67 s.", "Its runs, timed or not, include those on the perfect crystal, and the semilocal search for the defect's structures."]}}